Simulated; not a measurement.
{"formula": "Lu3AlO6", "space_group": "Cmc2_1", "property": "point defect", "of": {"defect": "O vacancy", "site": ["O", "8b", 0.1609, 0.0178, 0.2749]}, "method": {"name": "HSE06 supercell at one k-point, with the atoms held where r²SCAN left them after a search in PBEsol, and corrected for its size", "program": "VASP 6.6.1, with our DFT code for the band gap and the permittivities, and pydefect 0.10.1 for the correction", "known_error": "Seven anion vacancies' levels were 0.5 eV from measured ones on average."}, "notes": ["The remaining notes are on the crystal's structure and ground state.", "The gap in r²SCAN is typically 20 to 30% too narrow, by our tests."], "caution": "Some of these results are doubtful; see the notes after them.", "structure": {"cell": {"a": 8.642, "b": 10.806, "c": 5.269}, "sites": [["Lu", "4a", 0, 0.1023, 0], ["Lu", "8b", 0.192, 0.3947, 0.0486], ["Al", "4a", 0, 0.3049, 0.5818], ["O", "4a", 0, 0.2852, 0.2499], ["O", "4a", 0, 0.4572, 0.7091], ["O", "8b", 0.1553, 0.2367, 0.7508], ["O", "8b", 0.1609, 0.0178, 0.2749]], "relaxed_in": "r²SCAN", "starting_structure": "a calculated one from the Materials Project"}, "values": {"host_band_gap_eV": 5.79, "stable_charges": [2, 1, 0], "further_charges_may_be_stable": true, "transition_levels": [{"charges": "+2/+1", "above_valence_band_eV": 3.34, "below_conduction_band_eV": 2.45}, {"charges": "+1/0", "above_valence_band_eV": 4.17, "below_conduction_band_eV": 1.62}]}, "ground_state": {"method": "r²SCAN", "program": "our DFT code", "energy_above_hull_meV_per_atom": 30, "magnetic_order": "none"}, "notes_on_the_results": {"notes": ["Charges from +2 to 0 were calculated, in a supercell of 80 atoms whose images lie 10.1 Å apart. There, at one mean-value k-point, away from Γ, VASP relaxed eight defect structures with PBEsol, and then, with r²SCAN, the best at each charge that the defect held. A relaxation stops, often at its first step in the second functional, once it is predicted to gain under 4 meV more in the first or 8 meV in the second, and that gain is counted. One that runs out of steps may have up to 50 meV left. The size correction (after Kumagai and Oba) uses a static permittivity of 12.8 to 13.6 by axis. Of three sites it is on the one that is lowest at a charge of +2, by 0.83 and 1.10 eV in PBEsol. Its other charges were started only there, and on another site its levels may differ. Of the four sites that O has, only three were calculated.", "VASP then ran HSE06 on three of the defect's structures and on the perfect cell, with the atoms held. Those are the states that were stable in r²SCAN or might become so, and the hybrid hasn't tested any other charge. The valence-band top is the perfect cell's highest level, moved by r²SCAN's step from its k-point to the true top, and the gap of 5.8 eV is HSE06's by our DFT code.", "As the Fermi level rises through the gap, the defect's charge goes from +2 to +1, then 0. (+2/+1) lies 3.34 eV above the valence-band top and 2.45 eV below the conduction-band bottom. (+1/0) lies 4.17 eV above the valence-band top and 1.62 eV below the conduction-band bottom. No negative state was found to be stable in the gap.", "Counting from the valence-band top, the study from r²SCAN's energies, in the same gap, has (+2/+1) at 3.30 eV; (+1/0) at 4.15 eV.", "At a charge of +2, its 4 nearest Lu (at first 2.14 to 2.24 Å away) move about 0.2 Å outwards. At a charge of +1, with one unpaired electron and 69% of the atoms' spin on four Lu, its 4 nearest Lu (at first 2.14 to 2.24 Å away) move about 0.1 Å outwards. At a charge of 0, its 4 nearest Lu (at first 2.14 to 2.24 Å away) move by under 0.05 Å on average.", "No run was made at a negative charge, since the search stops where PBEsol shows no level of the defect's own for more electrons, so such a state isn't ruled out.", "HSE06 often makes so wide a gap too narrow, by a few tenths of an eV or, in the widest, by over 2 eV, so levels may lie further from one edge or both than is given, and one just inside the true gap may be missed."]}, "run_times": {"this_property": ["Our DFT code, r²SCAN single point (20 atoms, 48 k-points): 12 s on 4 vCPUs (AMD EPYC).", "Our DFT code, HSE06 single point with band energies (20 atoms, 36 k-points, bands at 1 k-point): 77 s on 16 vCPUs (AMD EPYC).", "Our DFT code, r²SCAN single point with band energies (20 atoms, 90 k-points, bands at 4 k-points): 28 s on 4 vCPUs (AMD EPYC).", "Our DFT code, r²SCAN DFPT Γ-point phonons, permittivity and Born charges with their ground state (20 atoms, 48 k-points, further k-points of its own for the field's response): 64 s on 16 vCPUs (AMD EPYC).", "pydefect, finite-size charge corrections, 10 runs: 2 to 3 s each on 4 vCPUs (AMD EPYC), summing to 25 s.", "Its runs, timed or not, include those on the perfect crystal, and the semilocal search for the defect's structures."]}}